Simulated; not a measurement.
{"formula": "BiRhS2", "space_group": "P3m1", "property": "one free layer's structure and bands, and the energy to peel it off the crystal", "method": {"name": "r²SCAN+rVV10", "program": "dft", "known_error": "In our tests its exfoliation energies lay within the wide scatter of measurements for three crystals and 35% under the one measurement for a fourth, and of gapless layers only graphene has been compared, whose work function it put 0.3 eV too low."}, "notes": ["The layer is polar, so its work functions are for its lower face and then its upper one, by the heights in its structure.", "The layer's values leave out spin–orbit coupling.", "The layer was relaxed with about 14 Å of vacuum between its images, keeping its symmetry, and wasn't tested for distortions or unstable vibrations. Its cell is converged to about 0.3% by its stress, with any steps made between relaxations in fixed cells.", "The space group and the ground state are the bulk crystal's, as are the sizes of the errors in the later notes, though their warnings about the method hold for the layer too."], "caution": "Some of these results are doubtful; see the notes after them.", "structure": {"free_layer": {"layer_group_in_its_standard_setting": "p3m1", "cell": {"a": 3.509, "b": 3.509, "gamma": 120.0}, "columns": ["element", "x", "y", "height_Å"], "atoms": [["Bi", 0.0, 0.0, -2.497], ["Rh", 0.6667, 0.3333, 1.239], ["S", 0.0, 0.0, 0.071], ["S", 0.3333, 0.6667, 2.497]], "relaxed_in": "r²SCAN+rVV10"}, "bulk_crystal": {"cell": {"a": 3.509, "c": 7.839}, "sites": [["Bi", "1a", 0, 0, 0], ["Rh", "1b", "1/3", "2/3", 0.4896], ["S", "1a", 0, 0, 0.3393], ["S", "1c", "2/3", "1/3", 0.65]], "relaxed_in": "r²SCAN+rVV10", "starting_structure": "a calculated one from the Alexandria database"}}, "values": {"exfoliation_energy_meV_per_Å2": 65.8, "exfoliation_energy_meV_per_atom": 175, "exfoliation_energy_from_a_better_stacking_meV_per_Å2": 69.7, "layer_band_gap_eV": 0.0, "layer_states_at_fermi_level_per_eV_per_atom": 0.16, "layer_work_function_eV": [3.22, 6.42], "layer_step_in_vacuum_level_eV": 3.2, "layer_magnetic_order": "none", "layer_thickness_between_outermost_nuclei_Å": 4.99, "layer_strain_when_freed_percent": 0.0, "layer_spacing_in_the_crystal_Å": 7.84, "shortest_contact_between_layers_Å": 3.41}, "ground_state": {"method": "r²SCAN+rVV10", "program": "dft", "energy_above_hull_meV_per_atom": 83, "magnetic_order": "none"}, "notes_on_the_results": {"notes": ["By an estimate from runs of rigid layers, the crystal would gain 4.0 meV/Å² by sliding its layers to another stacking.", "The shortest contact between the crystal's layers is Bi–S, which may be partly a chemical bond, unlike those in the van der Waals crystals of our tests.", "The longer bonds between the layers would make the crystal count as three-dimensional if all were about 0.1 Å shorter, so calling it layered says little about how firmly the layers hold."]}, "run_times": {"this_property": ["r²SCAN+rVV10 single point, 8 runs (4 atoms): from 20 s (256 k-points, cell with vacuum) to 85 s (2,304 k-points) on 4 vCPUs (Intel Xeon), summing to 5.5 min.", "r²SCAN+rVV10 single point, 6 runs (4 atoms, 2,304 k-points): 9 to 43 s each on 16 vCPUs, summing to 2.1 min.", "r²SCAN+rVV10 relaxation in a fixed cell, 2 runs (4 atoms, 256 k-points, cell with vacuum): 20 s (6 steps) and 37 s (7 steps) on 4 vCPUs (Intel Xeon).", "r²SCAN+rVV10 single point with band energies (4 atoms, 256 k-points, bands at 168 k-points, cell with vacuum): 18 s on 16 vCPUs (Intel Xeon).", "Together these used 64 vCPU-minutes."]}}